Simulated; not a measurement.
{"formula": "Pt2SeS", "space_group": "P-4m2", "property": "Seebeck coefficient against doping and temperature", "of": {"carriers": "electrons"}, "method": {"name": "Boltzmann equation at a constant relaxation time, on HSE06's bands with spin–orbit coupling, as our own script fitted them to its levels and r²SCAN's", "program": "The DFT code and BoltzTraP2 26.3.1", "known_error": "In our tests on 16 doped crystals with gaps under 1 eV in r²SCAN, it missed 66 measured coefficients by 20 μV/K in the median, and nine in ten by under 70."}, "notes": ["BoltzTraP2 interpolated the bands from 413 k-points that symmetry leaves distinct, and misses further points near the edges by about 1 meV.", "Each mass is that of one parabolic band with as many electrons and the same conductivity or Seebeck coefficient.", "The values without an axis are for grains of all orientations side by side.", "While one sign of carrier conducts, the coefficient depends on how the relaxation time changes with energy, and not on its length. The second set of values has scattering in proportion to the density of states, which in doped crystals missed measurements by more, nearly always falling short, and sometimes had the wrong sign.", "Doping only moves the Fermi level in the static crystal's bands, which is crude at 10²¹ per cm³. Phonon drag and polarons are left out, and whether the crystal can be so doped or so heated isn't calculated."], "values": {"net_doping_per_cm3": [1e+18, 1e+19, 1e+20, 1e+21], "seebeck_coefficient_microvolt_per_K": {"300 K": [-538, -342, -158, -46], "600 K": [-634, -436, -244, -88], "900 K": [-688, -492, -296, -124]}, "seebeck_coefficient_with_scattering_by_density_of_states_microvolt_per_K": {"300 K": [-479, -286, -117, -27], "600 K": [-574, -377, -190, -52], "900 K": [-627, -430, -237, -75]}, "seebeck_coefficient_by_axis_microvolt_per_K": {"a": {"300 K": [-536, -340, -157, -46], "600 K": [-632, -435, -242, -88], "900 K": [-687, -491, -296, -124]}, "c": {"300 K": [-541, -344, -160, -47], "600 K": [-636, -438, -245, -89], "900 K": [-690, -493, -298, -124]}}, "conductivity_over_relaxation_time_1e18_per_ohm_m_s": {"300 K": [0.035, 0.36, 3.9, 47], "600 K": [0.041, 0.41, 4.2, 47], "900 K": [0.043, 0.43, 4.4, 46]}, "conductivity_over_relaxation_time_by_axis_1e18_per_ohm_m_s": {"a": {"300 K": [0.03, 0.31, 3.4, 40], "600 K": [0.035, 0.35, 3.6, 39], "900 K": [0.037, 0.37, 3.7, 38]}, "c": {"300 K": [0.045, 0.45, 5.1, 63], "600 K": [0.053, 0.53, 5.5, 62], "900 K": [0.057, 0.57, 5.8, 60]}}, "undoped_seebeck_coefficient_microvolt_per_K": {"900 K": -153}, "undoped_seebeck_coefficient_with_scattering_by_density_of_states_microvolt_per_K": {"900 K": -500}, "undoped_seebeck_coefficient_by_axis_microvolt_per_K": {"a": {"900 K": -82}, "c": {"900 K": -259}}, "undoped_conductivity_over_relaxation_time_1e18_per_ohm_m_s": {"900 K": 0.0027}, "undoped_conductivity_over_relaxation_time_by_axis_1e18_per_ohm_m_s": {"a": {"900 K": 0.0025}, "c": {"900 K": 0.0033}}, "undoped_carriers_of_each_sign_per_cm3": {"900 K": 3.8e+16}, "fermi_level_above_the_conduction_band_bottom_eV": {"300 K": [-0.09, -0.03, 0.06, 0.27], "600 K": [-0.23, -0.11, 0.02, 0.26], "900 K": [-0.4, -0.22, -0.03, 0.24]}, "conductivity_mass_in_electron_masses": {"300 K": [0.81, 0.79, 0.72, 0.59], "600 K": [0.69, 0.69, 0.67, 0.6], "900 K": [0.65, 0.65, 0.64, 0.62]}, "seebeck_mass_in_electron_masses": {"300 K": [1.4, 1.4, 1.4, 1.6], "600 K": [1.5, 1.5, 1.5, 1.6], "900 K": [1.5, 1.5, 1.5, 1.6]}, "highest_power_factor_over_relaxation_time_1e10_W_per_m_K2_s": {"300 K": 12, "600 K": 38, "900 K": 70}, "doping_at_that_power_factor_per_cm3": {"300 K": 5e+20, "600 K": 6e+20, "900 K": 1e+21}, "seebeck_coefficient_at_that_power_factor_microvolt_per_K": {"300 K": -75, "600 K": -114, "900 K": -126}, "with_a_coefficient_of_at_least_100_microvolt_per_K": {"highest_power_factor_over_relaxation_time_1e10_W_per_m_K2_s": {"300 K": 11}, "doping_at_that_power_factor_per_cm3": {"300 K": 3e+20}, "seebeck_coefficient_at_that_power_factor_microvolt_per_K": {"300 K": -100}}, "gap_of_these_bands_eV": 1.38}, "structure": {"cell": {"a": 3.58, "c": 6.277}, "sites": [["Pt", "2g", 0, 0.5, 0.26], ["Se", "1a", 0, 0, 0], ["S", "1d", 0, 0, 0.5]], "relaxed_in": "r²SCAN", "starting_structure": "a calculated one, made by putting other elements into a structure from the Materials Project or the Crystallography Open Database and relaxing it with the learned potential PET-OMat"}, "ground_state": {"method": "r²SCAN", "program": "dft", "energy_above_hull_meV_per_atom": 23, "magnetic_order": "none"}, "notes_on_the_results": {"notes": ["The bands are r²SCAN's, corrected by a fit to HSE06's own levels at 63 k-points. Near the edges the fit misses a point that is left out of it by about 6 meV, on average.", "The bands have a gap of 1.38 eV, against a gap of 0.45 eV in r²SCAN with spin–orbit coupling.", "Within 0.3 eV of their bottom, the conduction bands have minima at M (one valley), at a point near k = (0.27, 0, 0.5) (4 valleys, in one spin–orbit branch, 0.03 eV higher) and at a point near k = (0.26, 0, 0.5) (4 valleys, in one spin–orbit branch, 0.13 eV higher). Here k is in the reciprocal axes of the conventional cell. Valleys with a barrier of under 15 meV between them count as one. Where the coupling parts the spins, a valley that is named for a point may lie beside it.", "The undoped values hang on the gap, and the coefficient above all on the assumption that electrons and holes have the same relaxation time. At 900 K they hold only for a perfect crystal, since a real one's defects can outnumber so few carriers. At 300 and 600 K the gap is too wide for the sums to give them.", "The highest power factor is sought among the dopings of 10¹⁷ to 10²¹ per cm³ that give the coefficient the carriers' own sign, and leave the Fermi level within 0.5 eV of the gap. At 300 K its coefficient is under 100 μV/K in size, so the carriers' own conduction of heat would leave a poor thermoelectric.", "The remaining notes are on the crystal's structure and ground state.", "At its size, the gap in r²SCAN is typically 20 to 40% too narrow, by our tests, and can be under half the real one."]}, "run_times": {"this_property": ["r²SCAN+SOC single point with band energies, 4 runs (4 atoms, 216 k-points): from 10 s (bands at 15 k-points) to 31 s (bands at 31 k-points) on 4 vCPUs (Intel Xeon), summing to 75 s.", "r²SCAN+SOC single point with band energies, 2 runs (4 atoms, 216 k-points): 10 s (bands at 168 k-points) and 14 s (bands at 138 k-points) on 16 vCPUs (Intel Xeon).", "Gaussian-process model of a hybrid's correction to the bands, 3 runs: 2 s each on 4 vCPUs (Intel Xeon), summing to 6 s.", "HSE06+SOC single point with band energies, 2 runs (4 atoms, 64 k-points, light settings): 54 s (bands at 20 k-points) and 79 s (bands at 28 k-points) on 16 vCPUs (Intel Xeon).", "BoltzTraP2, band interpolation and Boltzmann transport (4 atoms, 10 bands, 413 irreducible k-points): 7 s on 4 vCPUs (Intel Xeon).", "BoltzTraP2, band interpolation and search for valleys (4 atoms, 10 bands, 413 irreducible k-points): 4 s on 4 vCPUs (Intel Xeon).", "Together these used 48 vCPU-minutes."]}}